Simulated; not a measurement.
{"title": "Co-reactant's ligand exchange, on α-cristobalite SiO₂(101) with 4.9 single silanols per nm²: first Ni(iPr-amd)₂ binds at O–H and loses iPr-amd as HiPr-amd; and in this step H₂S replaces the grafted group's iPr-amd with SH, releasing HiPr-amd", "sort": "co-reactant's ligand exchange", "process": "Steps of this sort occur in a co-reactant's half-cycle of atomic layer deposition. These molecules and this surface are one of many combinations that were calculated for comparison, and need not be a working process.", "equation": "O–Ni(iPr-amd)* + H₂S → O–Ni(SH)* + HiPr-amd", "notation": "A star marks what is bound to the surface. The atoms before a grafted atom count the surface's hydrogens that its ligands have taken, and it may be bonded to more. iPr-amd is N,N'-diisopropylacetamidinato.", "surface": "α-cristobalite SiO₂(101) with 4.9 single silanols per nm², carrying the product of O–H* + Ni(iPr-amd)₂ → O–Ni(iPr-amd)* + HiPr-amd. Its Ni atom is bonded to one O and one OH of the face's own", "molecules": ["Ni(iPr-amd)₂, bis(N,N'-diisopropylacetamidinato)nickel", "H₂S, hydrogen sulfide", "HiPr-amd, N,N'-diisopropylacetamidine"], "series": [{"series": "on α-cristobalite SiO₂(101) with 4.9 single silanols per nm²: first M(iPr-amd)₂ binds at O–H and loses iPr-amd as HiPr-amd; and in this step H₂S replaces the grafted group's iPr-amd with SH, releasing HiPr-amd", "what_changes": "the central atom M", "here": "Ni"}, {"series": "on α-cristobalite SiO₂(101) with 4.9 single silanols per nm²: first NiL₂ binds at O–H and loses L as HL; and in this step H₂S replaces the grafted group's L with SH, releasing HL", "what_changes": "the ligand L", "here": "iPr-amd"}, {"series": "on α-cristobalite SiO₂(101) with 4.9 single silanols per nm²: first Ni(iPr-amd)₂ binds at O–H and loses iPr-amd as HiPr-amd; and in this step HY replaces the grafted group's iPr-amd with Y, releasing HiPr-amd", "what_changes": "the molecule HY", "here": "H₂S"}], "method": {"slab": "The slab was cut from the bulk crystal, with two sheets of tetrahedra. Its lowest layers are held at the bulk's places, and their cut bonds are capped with H. Its top was annealed with the learned potential PET-MAD-S 1.6, and r²SCAN+rVV10 then chose among several forms. The cell has r²SCAN+rVV10's own lattice constants. For this record DFT relaxed all but the 40 held atoms of the slab's 139 (NiSi₃₂C₈H₃₂N₂O₆₄), in a periodic cell of 12.86 by 12.86 Å at 99° (1.63 nm²) that is 27.5 Å high.", "dft": "Plane-wave PAW DFT in our DFT code, with a cutoff of 540 eV (around which the plane waves fade out), the Γ point alone, Gaussian smearing of 0.01 eV and a dipole correction. Each gas is one molecule in a box, at the same cutoff. Structures were converged on r²SCAN+rVV10's own forces, to 0.03 eV/Å unless a doubt says otherwise, by our optimiser, in which a learned potential only chooses the next point. Each energy is then a single point with a search for lower electronic states, magnetic ones included. The values in HSE06-D3(BJ), rev-vdW-DF2, RPBE and ωB97M-V are such single points on r²SCAN+rVV10's structures, and not those methods' own minima or saddles. RPBE has no dispersion term, so can put a state that dispersion binds, as it does a large adsorbed molecule, far too high.", "search": "Paths were searched with the potential PET-MAD (PET-MAD-S 1.6, learned from r²SCAN without spin), with D3(BJ) added. From 6 choices of reacting atoms it relaxed 224 poses with the bonds half made, tried to climb from 32 of them to saddles, and drove the bonds from 20 other starts, and found 32 paths, repeats included. The choices were of these sorts: at the grafted Ni, with the molecule's hydrogen going straight to the iPr-amd; at the grafted Ni, with the molecule's proton passed on by an OH bonded to one Si; at the grafted Ni, with the molecule's proton passed on by an OH bonded to one Ni and one Si. A second learned potential made 187 further searches for saddles and relaxed 200 poses of the adsorbed gas. 9 of the lowest paths were then tried in DFT. The record gives one that runs downhill from the gas if there is one, and otherwise the lowest, preferring those without side reactions. Each saddle has a negative curvature in DFT, and was followed down on both sides. A lower path, or another reaction altogether, may exist. Any barrier between the gas and the path's start wasn't searched for in DFT.", "zero_point_terms": "They are harmonic, from the vibrations of 15 atoms at and around the reacting bonds, with all the others held. Each is for r²SCAN+rVV10's own states, and needn't suit a method whose value is between others. None is given for a value whose free molecule isn't wholly among those atoms.", "warnings": "The optimiser's points go through the program's interface for dynamics, which can warn of a trajectory's energy whenever the search jumps to an unrelated structure. A real change of electronic state at a given structure shows against its single point, and is then listed as a doubt."}, "known_errors": ["This sort of step missed our check against measurements. Against 4 measured apparent activation energies, of silanes with silica's OH and of water with Al–CH₃, with zero-point terms added, r²SCAN+rVV10 was off by 0.27 eV on average (31% of their mean size), and too low in 2. On the same structures the error was 0.26 eV (30%) in HSE06-D3(BJ), 0.28 eV (33%) in rev-vdW-DF2, 0.48 eV (56%) in RPBE. Of 5 differences over 0.3 eV between those cases, r²SCAN+rVV10 had the right sign in 3, and was off by 0.45 eV (55%) on average. One reference was measured in supercritical CO₂, and one is our slope through two measured rates. No barrier of a metal precursor, or on a nitride, was checked. As a rough test of energies, one molecule's ligand exchanges in r²SCAN+rVV10 released this share of a whole cycle's measured heat, which includes the film's condensation: 72% for Al₂O₃.", "In 97 random steps of this kind, searched with one potential, a second search with twice the tries found a path more than 0.1 eV lower, or one with no barrier, in 16, where barriers averaged 0.9 eV. Three slower ones hadn't ended, and neither search can find a mechanism that wasn't among its routes.", "On our structures, mostly of non-metals, VASP's single points repeated 133 of r²SCAN+rVV10's barriers to 0.008 eV on average (1% of their mean size), and 159 reaction energies to 0.012 eV (1%). A finer k-mesh moved such values by under 0.01 eV on average (under 1%), and by 0.17 eV at most.", "Energies are electronic ones, extrapolated to no smearing, with no zero-point, thermal or entropy terms and no spin–orbit coupling. They hold for this slab and coverage, and the slab's size wasn't varied for this case."], "doubts": ["Some of these results are doubtful; see the notes after them."], "reacting_bonds": {"site_and_mechanism": "at the grafted Ni, with the molecule's proton passed on by an OH bonded to one Ni and one Si", "bonds_to_form": ["Ni112–S140", "H141–O98", "H102–N119"], "bonds_to_break": ["S140–H141", "O98–H102"], "bonds_free_to_break_or_stay": ["Ni112–N116", "Ni112–N119"]}, "outcome": "One saddle was found on the path. The path's largest rise is from the path's end to the products apart.", "values": [{"quantity": "barrier", "definition": "The energy of the saddle less that of the path's start.", "eV": null}, {"quantity": "saddle's energy from the gas", "definition": "The energy of the saddle less that of the reactants apart. It's negative where the saddle lies below the gas's level.", "eV": null}, {"quantity": "reverse barrier", "definition": "The energy of the saddle less that of the path's end.", "eV": null}, {"quantity": "largest rise", "definition": "Each method's own largest rise from one state to a later one, between the reactants and the products, among the states that it calculated. In r²SCAN+rVV10 it's from the path's end to the products apart.", "eV": null}, {"quantity": "adsorption energy"}, {"quantity": "reaction energy", "definition": "The energy of the products apart less that of the reactants apart. It's negative where the step releases energy. The surface after was relaxed from this path's end, and may not be in its lowest form.", "eV": {"r²SCAN+rVV10": 0.27, "HSE06-D3(BJ)": 0.27, "rev-vdW-DF2": 0.02, "RPBE": -0.64, "ωB97M-V": 0.35}, "agreement": "The slab's 4 methods with dispersion agree on the sign, and span 0.33 eV, or 122% of r²SCAN+rVV10's value. RPBE, without dispersion, has the opposite sign to r²SCAN+rVV10."}, {"quantity": "reaction energy before anything leaves", "definition": "The energy of the path's end less that of the reactants apart.", "eV": {"r²SCAN+rVV10": -0.62, "HSE06-D3(BJ)": -0.36, "rev-vdW-DF2": -1.17, "RPBE": -0.46, "ωB97M-V": -0.37}, "agreement": "The slab's 4 methods with dispersion agree on the sign, and span 0.81 eV, or 131% of r²SCAN+rVV10's value. RPBE, without dispersion, has the same sign as r²SCAN+rVV10.", "zero_point_term_to_add_eV": {"r²SCAN+rVV10": 0.22}}, {"quantity": "desorption energy of what leaves", "definition": "The energy of the products apart less that of the path's end. It includes the surface's relaxation afterwards, and no barrier to it was searched for.", "eV": {"r²SCAN+rVV10": 0.88, "HSE06-D3(BJ)": 0.63, "rev-vdW-DF2": 1.19, "RPBE": -0.19, "ωB97M-V": 0.73}, "agreement": "The slab's 4 methods with dispersion agree on the sign, and span 0.56 eV, or 64% of r²SCAN+rVV10's value. RPBE, without dispersion, has the opposite sign to r²SCAN+rVV10."}], "notes": ["A separate search over sites and conformers found no product of this equation alone that lies more than 0.05 eV below this path's.", "The first path began above the adsorbed complex, and had its top at +0.32 eV from the reactants apart in r²SCAN+rVV10. So the potential also drove the step's bonds from that complex, and DFT tried the lowest of those paths. This record gives the second path. The first's last energy is +0.49 eV.", "No rate is given, since the barrier or the vibrations that were calculated don't support one.", "HSE06-D3(BJ)'s values are less sure, since the program warned of the surface before the step (dispersion reference change)."], "states": {"about": "All of these are r²SCAN+rVV10's, unless a key names another method. An atom's number is its place in the cell, and a bonded neighbour is any atom within about 1.3 times the sum of the covalent radii, which at a saddle can be a mere contact. Energies count from the surface before the step, with any arriving gas far away. An imaginary wavenumber is from DFT's curvature along a direction that the optimiser's model gave, so its size is a lower limit. Stiff vibrations are the harmonic ones above 1300 cm⁻¹, of the atoms around the reacting bonds alone. Atoms' moments are Hirshfeld's. A slab's gap and edges are those of the whole thin slab at its k-points, surface states and underside included, so they aren't the material's own. Where a molecule has no bound empty level, its LUMO is a state of its box. The dipole is the whole cell's, and is positive where its positive end is on top.", "in_order": [{"state": "the surface before the step", "is": "a minimum", "lengths_Å": {"H102–N119": 2.32, "O98–H102": 0.97, "Ni112–N116": 2.02, "Ni112–N119": 2.01}, "stiff_vibrations_per_cm": [1326, 1336, 1401, 1540, 2948, 2989, 3745], "bonded_neighbours_Å": {"O98": "H102 0.97, Si74 1.66, Ni112 2.10", "H102": "O98 0.97", "Ni112": "O105 1.85, O98 2.10, N119 2.01, N116 2.02", "N116": "C117 1.35, C114 1.47, Ni112 2.02", "N119": "C117 1.31, C120 1.46, Ni112 2.01"}, "bader_charges_e": {"O98": -1.43, "H102": 0.63, "Ni112": 1.21, "N116": -1.22, "N119": -1.31}, "moments_muB": {"cell": 2.0, "Ni112": 1.67}, "gap_eV": {"r²SCAN+rVV10": 1.98, "HSE06-D3(BJ)": 3.85}, "band_edges_from_the_vacuum_eV": {"r²SCAN+rVV10": {"highest_filled": -5.2, "lowest_empty": -3.22}, "HSE06-D3(BJ)": {"highest_filled": -5.86, "lowest_empty": -2.02}}, "dipole_e_Å": 0.7}, {"state": "the arriving gas", "is": "a molecule of H₂S", "lengths_Å": {"S140–H141": 1.34}, "stiff_vibrations_per_cm": [2703, 2716], "bonded_neighbours_Å": {"S140": "H142 1.34, H141 1.34", "H141": "S140 1.34"}, "bader_charges_e": {"S140": 0.05, "H141": -0.03}, "homo_lumo_gap_eV": {"r²SCAN+rVV10": 6.17, "HSE06-D3(BJ)": 6.44}}, {"state": "the path's start", "is": "a minimum", "energy_eV": -0.56, "lengths_Å": {"Ni112–S140": 2.17, "H141–O98": 2.54, "H102–N119": 2.2, "S140–H141": 1.35, "O98–H102": 0.97, "Ni112–N116": 1.94, "Ni112–N119": 1.87}, "bonded_neighbours_Å": {"O98": "H102 0.97, Si74 1.62", "H102": "O98 0.97", "Ni112": "O105 1.84, N119 1.87, N116 1.94, S140 2.17, C117 2.32", "N116": "C117 1.35, C114 1.47, Ni112 1.94", "N119": "C117 1.32, C120 1.46, Ni112 1.87", "S140": "H141 1.35, H142 1.37, Ni112 2.17", "H141": "S140 1.35"}, "bader_charges_e": {"O98": -1.47, "H102": 0.6, "Ni112": 0.88, "N116": -1.16, "N119": -1.27, "S140": -0.03, "H141": 0.04, "sum over the atoms from the gas": 0.19}, "gap_eV": {"r²SCAN+rVV10": 2.14, "HSE06-D3(BJ)": 4.24}, "dipole_e_Å": 0.82, "other_bonds_since_the_reactants": "O98–Ni112 parted"}, {"state": "the saddle", "is": "a saddle", "energy_eV": 0.21, "lengths_Å": {"Ni112–S140": 2.19, "H141–O98": 1.68, "H102–N119": 1.13, "S140–H141": 1.41, "O98–H102": 1.42, "Ni112–N116": 1.9, "Ni112–N119": 1.99}, "angles_deg": {"H141–S140–Ni112": 80, "N116–Ni112–S140": 157, "N119–Ni112–S140": 93, "S140–H141–O98": 151, "H102–O98–H141": 89, "O98–H102–N119": 155, "Ni112–N119–H102": 82}, "imaginary_wavenumber_per_cm": 313, "bonded_neighbours_Å": {"O98": "Si74 1.58", "H102": "N119 1.13", "Ni112": "O105 1.83, N116 1.90, N119 1.99, S140 2.19", "N116": "C117 1.29, C114 1.47, Ni112 1.90", "N119": "H102 1.13, C117 1.41, C120 1.48, Ni112 1.99", "S140": "H142 1.36, H141 1.41, Ni112 2.19", "H141": "S140 1.41"}, "bader_charges_e": {"O98": -1.54, "H102": 0.57, "Ni112": 0.95, "N116": -1.26, "N119": -1.2, "S140": -0.25, "H141": 0.24}, "gap_eV": {"r²SCAN+rVV10": 1.91, "HSE06-D3(BJ)": 4.36}, "dipole_e_Å": 1.08, "other_bonds_since_the_reactants": "O98–Ni112 parted"}, {"state": "the path's end", "is": "a minimum", "energy_eV": -0.62, "lengths_Å": {"Ni112–S140": 2.14, "H141–O98": 1.0, "H102–N119": 1.02, "S140–H141": 2.07, "O98–H102": 2.96, "Ni112–N116": 1.92, "Ni112–N119": 1.95}, "bonded_neighbours_Å": {"O98": "H141 1.00, Si74 1.63", "H102": "N119 1.02", "Ni112": "O105 1.83, N116 1.92, N119 1.95, S140 2.14", "N116": "C117 1.27, C114 1.46, Ni112 1.92", "N119": "H102 1.02, C117 1.46, C120 1.50, Ni112 1.95", "S140": "H142 1.35, Ni112 2.14", "H141": "O98 1.00"}, "bader_charges_e": {"O98": -1.5, "H102": 0.4, "Ni112": 0.88, "N116": -1.25, "N119": -1.04, "S140": -0.44, "H141": 0.6}, "gap_eV": {"r²SCAN+rVV10": 1.9, "HSE06-D3(BJ)": 3.56}, "dipole_e_Å": 1.21, "other_bonds_since_the_reactants": "O98–Ni112 parted"}, {"state": "the surface after the step", "is": "a minimum", "lengths_Å": {"Ni112–S140": 2.13, "H141–O98": 0.97, "S140–H141": 2.43}, "stiff_vibrations_per_cm": [2661, 3593], "bonded_neighbours_Å": {"O98": "H141 0.97, Si74 1.62", "Ni112": "O105 1.79, O97 2.09, S140 2.13", "S140": "H142 1.35, Ni112 2.13", "H141": "O98 0.97"}, "bader_charges_e": {"O98": -1.47, "Ni112": 1.05, "S140": -0.39, "H141": 0.61}, "moments_muB": {"cell": 2.0, "Ni112": 1.57, "S140": 0.21, "O105": 0.14}, "gap_eV": {"r²SCAN+rVV10": 2.15, "HSE06-D3(BJ)": 3.61}, "band_edges_from_the_vacuum_eV": {"r²SCAN+rVV10": {"highest_filled": -6.73, "lowest_empty": -4.58}, "HSE06-D3(BJ)": {"highest_filled": -7.28, "lowest_empty": -3.66}}, "dipole_e_Å": -0.18, "other_bonds_since_the_reactants": "O97–Ni112 formed, and O98–Ni112 parted"}, {"state": "the leaving gas", "is": "a molecule of C₈H₁₈N₂", "lengths_Å": {"H102–N119": 1.01}, "stiff_vibrations_per_cm": [1349, 1365, 1512, 1671, 2946, 3054, 3609], "bonded_neighbours_Å": {"H102": "N119 1.01", "N116": "C117 1.28, C114 1.45", "N119": "H102 1.01, C117 1.37, C120 1.46"}, "bader_charges_e": {"H102": 0.38, "N116": -1.26, "N119": -1.21}, "homo_lumo_gap_eV": {"r²SCAN+rVV10": 4.92, "HSE06-D3(BJ)": 5.19}}]}, "structures": {"about": "Positions in Å of the reacting groups and the atoms that hold them, with the vacuum along +z. The slab is periodic in its plane, so two bonded atoms may be printed a cell apart. The minima and saddles are r²SCAN+rVV10's.", "the path's start": "Si74 1.12 10.58 12.35; O98 0.84 11.11 13.86; H102 1.47 11.66 14.35; O105 4.90 11.75 14.40; Ni112 3.40 11.80 15.46; C113 4.87 15.38 15.19; C114 4.32 14.58 16.36; C115 5.42 13.79 17.06; N116 3.25 13.68 15.91; C117 2.28 13.34 16.79; C118 1.82 14.21 17.91; N119 1.85 12.14 16.46; C120 0.79 11.34 17.08; C121 1.06 11.02 18.55; C122 -0.58 11.96 16.84; H123 5.63 16.09 15.54; H124 5.33 14.73 14.45; H125 4.08 15.95 14.71; H126 3.89 15.28 17.08; H127 5.03 13.23 17.91; H128 5.87 13.08 16.36; H129 6.20 14.46 17.42; H130 1.74 15.24 17.58; H131 0.85 13.89 18.29; H132 2.53 14.17 18.74; H133 0.80 10.40 16.54; H134 0.34 10.29 18.91; H135 0.99 11.90 19.19; H136 2.06 10.60 18.67; H137 -0.71 12.91 17.35; H138 -0.74 12.11 15.77; H139 -1.36 11.28 17.20; S140 3.32 9.64 15.66; H141 2.29 9.28 14.86; H142 4.26 9.15 14.80", "the saddle": "Si74 1.14 10.64 12.44; O98 1.17 11.13 13.95; H102 1.42 11.96 15.08; O105 4.97 11.64 14.35; Ni112 3.52 11.68 15.47; C113 4.48 15.56 15.15; C114 4.40 14.56 16.30; C115 5.75 13.91 16.58; N116 3.43 13.51 15.98; C117 2.28 13.38 16.55; C118 1.66 14.36 17.49; N119 1.72 12.16 16.16; C120 0.74 11.40 16.99; C121 1.15 11.32 18.45; C122 -0.69 11.89 16.76; H123 5.25 16.31 15.36; H124 4.74 15.05 14.23; H125 3.53 16.08 15.01; H126 4.06 15.08 17.20; H127 5.67 13.19 17.40; H128 6.11 13.39 15.70; H129 6.47 14.68 16.86; H130 1.75 15.36 17.07; H131 0.61 14.14 17.65; H132 2.17 14.35 18.46; H133 0.79 10.40 16.57; H134 0.53 10.57 18.95; H135 1.01 12.26 18.98; H136 2.19 11.01 18.54; H137 -0.88 12.88 17.17; H138 -0.91 11.91 15.69; H139 -1.39 11.19 17.23; S140 3.11 9.53 15.57; H141 2.09 9.93 14.67; H142 3.97 9.01 14.65", "the path's end": "Si74 1.16 10.63 12.31; O98 1.19 11.41 13.74; H102 1.43 12.60 16.43; O105 4.97 11.69 14.41; Ni112 3.72 11.91 15.72; C113 4.72 15.61 15.08; C114 5.05 14.76 16.29; C115 6.44 14.14 16.21; N116 4.06 13.69 16.38; C117 2.98 13.79 17.05; C118 2.40 14.95 17.77; N119 2.31 12.50 16.94; C120 2.04 11.74 18.21; C121 3.29 11.68 19.06; C122 0.82 12.27 18.96; H123 5.43 16.43 15.00; H124 4.77 15.01 14.17; H125 3.71 16.02 15.14; H126 4.97 15.37 17.20; H127 6.66 13.56 17.11; H128 6.52 13.49 15.35; H129 7.18 14.94 16.13; H130 2.89 15.87 17.47; H131 1.34 15.02 17.53; H132 2.49 14.84 18.85; H133 1.81 10.73 17.86; H134 3.12 11.03 19.92; H135 3.57 12.67 19.44; H136 4.12 11.27 18.49; H137 1.01 13.24 19.41; H138 -0.04 12.35 18.30; H139 0.56 11.58 19.75; S140 3.01 9.89 15.69; H141 1.72 10.91 14.42; H142 3.79 9.35 14.74"}, "notes_on_the_results": {"doubts": ["Another proposed path, which might be lower, came to nothing in DFT. It reacted in another way first.", "The total spin changes between the reactants apart and the path's start. The crossing between the spin states wasn't calculated, and may lie higher or slow the step.", "The total spin changes between the path's end and the products apart. The crossing between the spin states wasn't calculated, and may lie higher or slow the step."]}, "run_times": ["search for the lowest product with the learned potential PET-MAD and D3(BJ), 2 runs (142 to 167 atoms): 1,083 to 1,120 s each on 16 vCPUs (AMD EPYC).", "first guesses at the step's saddles with the learned potential PET-MAD and D3(BJ), 2 runs (142 to 167 atoms): 682 to 820 s each on 16 vCPUs (AMD EPYC, Intel Xeon).", "relaxations with a learned potential, and not DFT, 3 runs (114 to 142 atoms): 24 to 59 s each on one shared H100.", "checks of the proposed structures with the learned potential PET-MAD and D3(BJ), 3 runs (142 to 167 atoms): 261 to 1,207 s each on 8 vCPUs (AMD EPYC, Intel Xeon).", "r²SCAN+rVV10 relaxation in our DFT code, with the learned potential PET-MAD choosing the steps, 28 runs (112 to 142 atoms): 32 to 1,907 s each on 16 vCPUs (AMD EPYC, AMD EPYC 9755, Intel Xeon).", "r²SCAN+rVV10 single point in our DFT code, with a search for lower electronic states, 30 runs (112 to 142 atoms): 43 to 840 s each on 16 vCPUs (AMD EPYC, AMD EPYC 9755, Intel Xeon, Intel Xeon 6975P-C, Intel Xeon Platinum 8259CL, Intel Xeon Platinum 8375C).", "r²SCAN+rVV10 relaxation of a molecule in our DFT code, with the learned potential PET-MAD choosing the steps (55 atoms): 195 s on 16 vCPUs (AMD EPYC).", "r²SCAN+rVV10 single point of a molecule in our DFT code, with a search for lower electronic states (55 atoms): 67 s on 16 vCPUs (AMD EPYC).", "search for the step's paths with the learned potential PET-MAD and D3(BJ) (142 atoms): 8,083 s on 16 vCPUs (Intel Xeon).", "searches for saddles and their ends with a learned potential, and not DFT, 3 runs (142 atoms): 44 to 573 s each on one shared H100.", "turning groups about their bonds, with no energies: 3 s on 4 vCPUs (AMD EPYC).", "r²SCAN+rVV10 relaxation of a molecule in our DFT code, with the learned potential PET-MAD choosing the steps, 4 runs (3 to 28 atoms): 14 to 158 s each on 8 vCPUs (AMD EPYC, AMD EPYC 9755, Intel Xeon).", "r²SCAN+rVV10 single point of a molecule in our DFT code, with a search for lower electronic states, 4 runs (3 to 28 atoms): 20 to 122 s each on 8 vCPUs (AMD EPYC, AMD EPYC 9755).", "r²SCAN+rVV10 search for saddles and their ends in our DFT code, with the learned potential PET-MAD choosing the steps, 2 runs (142 atoms): 3,660 to 35,499 s each on 16 vCPUs (AMD EPYC 9755, Intel Xeon).", "rev-vdW-DF2 single point of a molecule in our DFT code, with a search for lower electronic states, 2 runs (3 to 28 atoms): 12 to 48 s each on 8 vCPUs (AMD EPYC, Intel Xeon).", "RPBE single point of a molecule in our DFT code, with a search for lower electronic states, 2 runs (3 to 28 atoms): 6 to 27 s each on 8 vCPUs (AMD EPYC, Intel Xeon).", "HSE06-D3(BJ) single point of a molecule in our DFT code, with a search for lower electronic states (3 atoms): 11 s on 8 vCPUs (AMD EPYC).", "ωB97M-V single point of a molecule in our DFT code, with a search for lower electronic states (3 atoms): 30 s on 8 vCPUs (AMD EPYC).", "HSE06-D3(BJ) single point of a molecule in our DFT code, with a search for lower electronic states (28 atoms): 44 s on 16 vCPUs (Intel Xeon).", "ωB97M-V single point of a molecule in our DFT code, with a search for lower electronic states (28 atoms): 372 s on 16 vCPUs (Intel Xeon).", "rev-vdW-DF2 single point in our DFT code, with a search for lower electronic states (139 atoms): 135 s on 16 vCPUs (AMD EPYC).", "RPBE single point in our DFT code, with a search for lower electronic states (139 atoms): 50 s on 16 vCPUs (AMD EPYC).", "HSE06-D3(BJ) single point in our DFT code, with a search for lower electronic states (139 atoms): 22 s on one H100.", "ωB97M-V single point in our DFT code, with a search for lower electronic states (139 atoms): 53 s on one H100.", "rev-vdW-DF2 single points on 4 structures in our DFT code, with a search for lower electronic states, 2 runs (142 atoms): 681 to 913 s each on 16 vCPUs (AMD EPYC 9755, Intel Xeon).", "RPBE single points on 4 structures in our DFT code, with a search for lower electronic states, 2 runs (142 atoms): 204 to 603 s each on 16 vCPUs (AMD EPYC, AMD EPYC 9755).", "HSE06-D3(BJ) single points on 4 structures in our DFT code, with a search for lower electronic states, 2 runs (142 atoms): 147 to 152 s each on one H100.", "ωB97M-V single points on 4 structures in our DFT code, with a search for lower electronic states, 2 runs (142 atoms): 340 to 348 s each on one H100.", "r²SCAN+rVV10 force constants by finite differences in our DFT code, 9 runs (114 to 142 atoms): 798 to 4,598 s each on 16 vCPUs (AMD EPYC, AMD EPYC 9755, Intel Xeon).", "r²SCAN+rVV10 force constants by finite differences in our DFT code, 2 runs (3 to 28 atoms): 31 to 592 s each on 8 vCPUs (AMD EPYC, Intel Xeon).", "search for paths from the adsorbed complex with the learned potential PET-MAD and D3(BJ) (142 atoms): 4,749 s on 8 vCPUs (AMD EPYC 9755).", "r²SCAN+rVV10 search for a saddle in our DFT code, with the learned potential PET-MAD choosing the steps (142 atoms): 1,475 s on 16 vCPUs (AMD EPYC 9755)."]}